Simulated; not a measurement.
{"formula": "PbHfO3", "space_group": "Pbam", "property": "the elastic constants, and the bulk, shear and Young's moduli", "method": {"name": "small strains, starting from the crystal as relaxed in vdW-DF-cx", "program": "VASP 6.6.1", "run_in": "vdW-DF-cx", "as_run": ["VASP strained the relaxed crystal, in vdW-DF-cx."], "in_general": "The cell is strained slightly along each independent direction, its atoms are relaxed, and the elastic constants are read from the stresses, in the ground state's own method and magnetic order. The moduli are Hill's means for a dense polycrystal at 0 K. They say how a perfect crystal gives at first, and nothing of when it yields or breaks. Our DFT code, VASP or ABINIT gives the forces and stresses, and our own scripts fit the constants to them. Outside our DFT code they also relax the atoms, and they correct VASP's stress for its cutoff."}, "notes": ["VASP strained the relaxed crystal, in vdW-DF-cx."], "values": {"bulk_modulus_in_GPa": 140, "shear_modulus_in_GPa": 77, "Young's_modulus_in_GPa": 196}, "structure": {"cell": {"a": 5.832, "b": 11.718, "c": 8.166}, "sites": [["Pb", "4g", 0.2172, 0.1283, 0], ["Pb", "4h", 0.2128, 0.1226, 0.5], ["Hf", "8i", 0.2447, 0.3754, 0.2503], ["O", "4e", 0, 0, 0.2951], ["O", "4f", 0, 0.5, 0.2728], ["O", "4g", 0.207, 0.9057, 0], ["O", "4h", 0.2307, 0.8434, 0.5], ["O", "8i", 0.0262, 0.24, 0.2184]], "relaxed_in": "vdW-DF-cx", "starting_structure": "a measured one from the Crystallography Open Database"}, "notes_on_the_results": {"notes": ["Elastic constants in GPa (atoms relaxed under strains of about 1%, x along a and y in the plane of a and b): C₁₁ = 217, C₁₂ = 99.8, C₁₃ = 64.0, C₂₂ = 273, C₂₃ = 95.7, C₃₃ = 265, C₄₄ = 72.9, C₅₅ = 65.6, C₆₆ = 85.9.", "A polycrystal, by Hill's mean: bulk modulus 140 GPa, shear modulus 77.2 GPa, Young's modulus 196 GPa, Poisson's ratio 0.27."]}, "run_times": {"this_calculation": ["The learned potential PET-OMat, finite-difference Hessian to precondition DFT's relaxation, 7 runs (40 atoms): 11 to 20 s each on 4 vCPUs, summing to 2.1 min.", "VASP, vdW-DF-cx relaxation in a fixed cell for the elastic constants, 7 runs (40 atoms, 36 k-points): from 11 min (2 steps) to 46 min (8 steps) on 32 vCPUs, summing to 2.5 h.", "Together these used 80 vCPU-hours."]}}